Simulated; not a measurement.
{"formula": "Hf6ZnSe2", "space_group": "P-62m", "property": "orbital make-up of the electronic states", "method": {"name": "r²SCAN, with Löwdin's projections of the states", "program": "our DFT code", "known_error": "In our tests on 61 crystals, our DFT code and VASP agreed within 0.05 eV on a centre and 1 point on a share nine times in ten, but another choice of orbitals often changes a share by 10 to 60% of itself, and typically moves a centre by 0.1 eV, or by 0.3 for an early metal's d and 0.7 for a metal's p."}, "notes": ["Our DFT code projects the states on free atoms' orbitals, made orthogonal by Löwdin's method, and our own script averages over energy, so counts and shares are approximate.", "A shell's centre is the mean energy of the middle 80% of its filled states, over all its element's atoms, and its marks are the means around their 10% and 90% points. Its count includes its share of the bonds, so a formally empty shell has one too.", "In our tests against measurement (in arXiv:1505.05245 and arXiv:2007.11150), r²SCAN put the d states of Zn and Cd 1.6 to 3.2 eV too high.", "Energies are from the Fermi level, and states are counted down to −17 eV. A shell may have gaps between its marks, so its centre is a mean and needn't be a level. Weight in a distant band can pull a mark far out, and the centre too.", "Densities of states are of both spins, and are converged to about 5%, except beside narrow peaks and in dips. Those at the Fermi level are averaged over about 0.1 eV, so beside a steep edge they take in its tail.", "The rest of the states lies in shells that aren't named, such as most elements' outer s, or in no orbital, as between the atoms. Most metals' empty p shells aren't projected on, so their neighbours' counts and shares take in part of that weight.", "These states are calculated without spin–orbit coupling, which would split Hf 5d and Se 4p."], "structure": {"cell": {"a": 7.258, "c": 3.782}, "sites": [["Hf", "3f", 0.412, 0, 0], ["Hf", "3g", 0.7504, 0, 0.5], ["Zn", "1a", 0, 0, 0], ["Se", "2d", "1/3", "2/3", 0.5]], "relaxed_in": "r²SCAN", "starting_structure": "a guess, made by putting other elements into a known structure and scaling its cell"}, "values": {"filled_shells": {"Hf 5d": {"electrons_per_atom": 3.3, "centre_eV": -2.26, "lower_mark_eV": -6.7, "upper_mark_eV": -0.6}, "Zn 3d": {"electrons_per_atom": 9.9, "centre_eV": -7.8, "lower_mark_eV": -7.9, "upper_mark_eV": -7.7}, "Se 4p": {"electrons_per_atom": 4.3, "centre_eV": -6.17, "lower_mark_eV": -7.4, "upper_mark_eV": -3.9}}, "states_at_the_fermi_level_per_eV_per_atom": 0.39, "mean_states_per_eV_per_atom_in_ranges_from_the_fermi_level": {"−1.5 to 0 eV": 0.75, "−0.3 to 0 eV": 0.34, "0 to 0.3 eV": 0.43, "0 to 1.5 eV": 0.7}, "shares_at_the_fermi_level_percent": {"Hf 5d": 83, "Se 4p": 4, "Zn 3d": 1, "the rest": 13}, "states_at_the_fermi_level_per_eV_per_atom_of_its_element": {"Hf 5d": 0.49, "Zn 3d": 0.021, "Se 4p": 0.065}}, "ground_state": {"method": "r²SCAN", "program": "our DFT code", "energy_above_hull_meV_per_atom": 120, "magnetic_order": "none"}, "notes_on_the_results": {"notes": ["Within 1.5 eV of the Fermi level the density of states, per eV and atom and averaged over about 0.1 eV, is highest (1.64) at −1.20 eV. It stays above half of that from −1.48 to −0.88 eV. Within 1.5 eV of the Fermi level it is lowest (0.28) at −0.30 eV."]}, "run_times": {"this_property": ["Our DFT code, r²SCAN single point with density of states (9 atoms, 324 k-points, 2,057-point k-mesh for the density of states): 34 s on 16 vCPUs (AMD EPYC)."]}}